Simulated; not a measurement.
{"formula": "Ba2CrS4", "space_group": "Pnma", "property": "band gap", "method": {"name": "HSE06, without phonons or spin–orbit coupling", "program": "dft", "known_error": "In our tests on 44 magnetic insulators of 3d metals, HSE06 missed the measured gap, mostly an edge of absorption, by 0.7 eV on average, and was usually too wide."}, "notes": ["The least direct gap is taken within one spin.", "HSE06 can open a false gap in a magnetic chalcogenide, pnictide or intermetallic compound of V, Cr, Fe, Co or Ni that is really a metal, or make a real gap far too wide: in one of our tests three times the measured one.", "Coordinates of k are in the reciprocal axes of the conventional cell.", "The remaining notes are on the crystal's structure and ground state.", "r²SCAN+rVV10 can choose the wrong magnetic order, or give one to a crystal that really has none."], "caution": "The crystal's structure or ground state is in some doubt; see the notes after the results.", "structure": {"cell": {"a": 9.053, "b": 6.699, "c": 12.032}, "sites": [["Ba", "4c", 0.0248, 0.25, 0.1696], ["Ba", "4c", 0.3641, 0.25, 0.9067], ["Cr", "4c", 0.2694, 0.25, 0.5736], ["S", "4c", 0.0074, 0.25, 0.8994], ["S", "4c", 0.1931, 0.25, 0.4026], ["S", "8d", 0.1679, 0.5074, 0.6469]], "relaxed_in": "r²SCAN+rVV10", "starting_structure": "a calculated one from the Alexandria database"}, "values": {"band_gap_eV": 1.43, "gap_type": "indirect", "valence_top_at": "zone-boundary point k = (0, 0.5, 0)", "conduction_bottom_at": "Γ", "least_direct_gap_eV": 1.6, "least_direct_gap_at": "zone-boundary point k = (0, 0.5, 0)"}, "ground_state": {"method": "r²SCAN+rVV10", "program": "dft", "energy_above_hull_meV_per_atom": 25, "band_gap_eV": 0.47, "magnetic_order": "ferromagnetic", "kind_of_order_is_decided_in_this_method": false}, "notes_on_the_results": {"notes": ["Both edges belong to the majority spin.", "The remaining notes are on the crystal's structure and ground state.", "The magnetic order is undecided, since the lowest states are too close to rank with confidence.", "The gap depends on the order: in r²SCAN+rVV10 and on the same k-points, another state, with opposed spins and no net moment, has a gap that is 0.18 eV wider."]}, "run_times": {"this_property": ["HSE06 single point with band energies (28 atoms, 12 k-points, bands at 7 k-points, spin-polarised): 59 s on 32 vCPUs (AMD EPYC)."]}}